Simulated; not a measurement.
{"formula": "Rb3CaMg2Br9", "space_group": "P-3m1", "property": "Bader charges", "method": {"name": "r²SCAN+rVV10, with Bader's analysis of the density", "program": "our DFT code", "known_error": "In our tests on over 100 crystals, our DFT code's and VASP's mean charges of an element differed by 0.01 e in the median, and by about 0.3 e at most, in perchlorates, where our DFT code's match a calculation with all the electrons."}, "notes": ["A Bader charge is not an oxidation state: in a salt it's usually smaller, and in an alloy it also counts how the atoms share the space.", "Our own script averages the atoms' charges, and gives any maximum of the density on a bond between two like atoms of a non-metal or metalloid to those atoms.", "The remaining notes are on the crystal's structure and ground state.", "The gap of a halide in r²SCAN+rVV10 is typically 25 to 35% too narrow, by our tests."], "structure": {"cell": {"a": 7.629, "c": 9.369}, "sites": [["Rb", "1a", 0, 0, 0], ["Rb", "2d", "1/3", "2/3", 0.3289], ["Ca", "1b", 0, 0, 0.5], ["Mg", "2d", "1/3", "2/3", 0.8401], ["Br", "3e", 0.5, 0, 0], ["Br", "6i", 0.172, 0.828, 0.6756]], "relaxed_in": "r²SCAN+rVV10", "starting_structure": "a calculated one from the Alexandria database"}, "values": {"mean_charges_e": {"Rb": 0.88, "Ca": 1.54, "Mg": 1.72, "Br": -0.85}, "mean_basin_volumes_Å3": {"Rb": 30.5, "Ca": 12.9, "Mg": 5.8, "Br": 39.6}}, "ground_state": {"method": "r²SCAN+rVV10", "program": "our DFT code", "energy_above_hull_meV_per_atom": 26, "magnetic_order": "none"}, "run_times": {"this_property": ["Our DFT code, r²SCAN+rVV10 single point with Bader charges (15 atoms, 100 k-points): 29 s on 4 vCPUs (Intel Xeon)."]}}